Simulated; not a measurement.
{"property": "core-level binding energies and their shifts (XPS)", "surface": "bare Ir(111)", "species": "What this step leaves on the surface.", "step": "Dissociative adsorption, on bare Ir(111): N₂H₄ dissociates at a bond to H", "equation": "N₂H₄ → NHNH₂* + H*", "notation": "A star marks what is bound to the surface.", "molecules": ["N₂H₄, hydrazine"], "structure_from": "r²SCAN+rVV10 in our DFT code relaxed it, after a search with a learned potential. In that functional the step's energy is -2.16 eV, where a negative one is downhill. That doesn't show that the step occurs, and the product may have lower forms.", "series": ["Core levels after a step on several surfaces: N₂H₄ dissociates at a bond to H, changing the surface", "Core levels after a step on bare Ir(111): HY dissociates at a bond to H, changing the molecule HY"], "slab": "The slab was cut from the bulk crystal, with 4 atomic layers. The lowest 2 are held at the bulk's places. Here its cell has 64 Ir, 2 N and 4 H in all, on 1.02 nm², which makes 0.98 of the added species per nm².", "definition": "A binding energy is the energy that takes one electron out of that atom's core shell, with the other electrons relaxed and the nuclei held, as in the main line of an X-ray photoelectron spectrum (XPS). It counts from the Fermi level. For a shift from a gas, the clean face's work function is added. A shift is this line less the other, so that a positive one is a higher binding energy. Its initial-state part is the change in the depth of the shell's Kohn–Sham level without a hole, and its final-state part is the rest, which is negative where the hole is better screened. Satellites, multiplets and vibrations are left out.", "method": "Plane-wave PAW DFT in VASP 6.6.1, in r²SCAN, RPBE and PBEsol, all on that one structure, with a cutoff of 450 eV, real-space projectors, Gaussian smearing of 0.15 eV, a shifted 3×3 mesh, and the Coulomb kernel cut off across the vacuum. The PAW files are Ir, N_GW and H. Each energy is the difference of two self-consistent total energies, with and without the hole (ΔSCF). The hole is spherical and has no spin, and the rest of the core is frozen. The runs have no spin. The electron goes to the Fermi level. Our own classical correction, for a charge and its mirror image with the calculated dipole, takes out the repulsion of the hole's periodic images. Charges are Bader's, from critic2, and count the hole's own. They're only a rough guide to a shift, since a hole makes its atom's basin swell, and the border between two atoms of one element moves easily. So a species' gain of Bader electrons overstates what the hole draws from the slab, most of all where its atom is bonded to the surface. A bond here is a distance within about 0.4 Å of the sum of two covalent radii.", "scale": "The calculation gives only differences, so each functional is made to match one measured line of each element, which no shift depends on: N 1s at 405.52 eV in NH3 gas (as given by Jana and Herbert, 2023); Ir 4f7/2 at 60.8 eV from the Fermi level in iridium (as given by the X-Ray Data Booklet).", "known_errors": "Our lab check was on faces of metals, clean and with atoms or small molecules. r²SCAN missed 19 measured shifts of the substrate's own top atoms by 0.07 eV on average, or 20% of their mean size (RPBE by 0.06 eV and PBEsol by 0.06 eV), and by 0.1 at most, and had the right sign in 15 of the 15 of 0.2 eV or more. It missed 34 binding energies by 0.20 eV on average, or 0.05% (RPBE by 0.26 eV and PBEsol by 0.27 eV), and by 0.7 at most. In a change of those from one species or surface to another it missed by 0.29 eV, or 23% of the changes' mean size. That met our own marks. On the molecules by which we chose the PAW files, r²SCAN's shifts differed on average from those of all-electron PySCF, whose whole core relaxes, by 0.04 eV for N (1%; 8 molecules; 0.02 eV in the final-state part alone). No all-electron calculation has tested the frozen core of Ir. In tests on Al, Cu or Ru, a line moved by 0.02 eV on average and 0.07 at most with the holes twice as far apart, at the same coverage (6 holes, in PBEsol); by 0.01 eV on average and 0.02 at most with a finer k-mesh (6 holes, in PBEsol); by 0.04 eV on average and 0.14 at most with a cutoff of 600 eV and exact projectors (6 holes, in r²SCAN). At the top of a tall species the holes' distance moved one by 0.11 eV. No thicker slab of a metal was tested. No shift of a surface species from a free molecule was checked against measurements, and such a one also has the error of the face's vacuum level. The lines are for this coverage, and include the field of the species in the other cells. In three PBEsol tests outside metals, a quarter of the coverage moved a line by 0.14 to 0.37 eV, or 14 to 27% of the species' change to the vacuum level. A line also depends on its structure: bonds 0.02 Å shorter moved one molecule's Hf 4f by 0.22 eV.", "substrate": {"about": "Its own lines are of a hole in a supercell of 64 atoms of the bulk crystal, at the slab's calculated lattice. The scales' crystals have lattices of their own, so even a pure metal's line can differ a little from the one that sets its scale.", "binding_energy_eV": {"Ir 4f7/2": {"r²SCAN": 60.81, "RPBE": 60.81, "PBEsol": 60.81}}, "clean_face's_work_function_eV": {"r²SCAN": 5.56, "RPBE": 5.35, "PBEsol": 5.64}, "work_function_with_the_species_in_r²SCAN_eV": 4.33}, "lines": [{"line": "N 1s", "atom": "N1", "which_is": "N in H3N2, bonded to H and N, and to 2 Ir of the surface", "atoms_like_it_with_itself": 1, "bond_lengths_ang": {"H": [1.02], "N": [1.44], "surface Ir": [2.1, 2.1]}, "height_over_the_clean_face's_outermost_heavy_atom_ang": 1.7, "binding_energy_eV": {"r²SCAN": 399.65, "RPBE": 399.7, "PBEsol": 399.84}, "shifts": [{"from": "free N2H4's N bonded to 2 H and N", "eV": {"r²SCAN": -0.75, "RPBE": -0.87, "PBEsol": -0.52}, "initial-state_part_in_r²SCAN_eV": 3.69, "final-state_part_in_r²SCAN_eV": -4.44}], "in_r²SCAN": {"bader_charge_without_and_with_the_hole_e": [-0.71, -0.81], "species'_gain_of_bader_electrons_with_the_hole": 0.72, "correction_for_the_hole's_images_already_included_eV": -0.01}}, {"line": "N 1s", "atom": "N2", "which_is": "N in H3N2, bonded to 2 H and N, and to Ir of the surface", "atoms_like_it_with_itself": 1, "bond_lengths_ang": {"H": [1.02, 1.02], "N": [1.44], "surface Ir": [2.13]}, "height_over_the_clean_face's_outermost_heavy_atom_ang": 2.0, "binding_energy_eV": {"r²SCAN": 400.76, "RPBE": 400.78, "PBEsol": 400.82}, "shifts": [{"from": "free N2H4's N bonded to 2 H and N", "eV": {"r²SCAN": 0.36, "RPBE": 0.2, "PBEsol": 0.46}, "initial-state_part_in_r²SCAN_eV": 4.1, "final-state_part_in_r²SCAN_eV": -3.74}], "in_r²SCAN": {"bader_charge_without_and_with_the_hole_e": [-0.8, -1.0], "species'_gain_of_bader_electrons_with_the_hole": 0.64, "correction_for_the_hole's_images_already_included_eV": -0.01}}, {"line": "Ir 4f7/2", "atom": "Ir3", "which_is": "surface Ir bonded to 9 Ir, and to N of the species", "atoms_like_it_with_itself": 3, "bond_lengths_ang": {"Ir": "2.64 to 2.80", "species N": [2.13]}, "height_over_the_clean_face's_outermost_heavy_atom_ang": 0.0, "binding_energy_eV": {"r²SCAN": 60.66, "RPBE": 60.65, "PBEsol": 60.66}, "shifts": [{"from": "the substrate's own line", "eV": {"r²SCAN": -0.15, "RPBE": -0.16, "PBEsol": -0.15}, "initial-state_part_in_r²SCAN_eV": -0.24, "final-state_part_in_r²SCAN_eV": 0.09}], "in_r²SCAN": {"bader_charge_without_and_with_the_hole_e": [0.11, -0.05], "correction_for_the_hole's_images_already_included_eV": 0.0}}, {"line": "Ir 4f7/2", "atom": "Ir4", "which_is": "surface Ir bonded to H and 9 Ir", "atoms_like_it_with_itself": 1, "bond_lengths_ang": {"H": [1.59], "Ir": "2.68 to 2.76"}, "height_over_the_clean_face's_outermost_heavy_atom_ang": 0.1, "binding_energy_eV": {"r²SCAN": 60.55, "RPBE": 60.55, "PBEsol": 60.53}, "shifts": [{"from": "the substrate's own line", "eV": {"r²SCAN": -0.26, "RPBE": -0.26, "PBEsol": -0.28}, "initial-state_part_in_r²SCAN_eV": -0.44, "final-state_part_in_r²SCAN_eV": 0.18}], "in_r²SCAN": {"bader_charge_without_and_with_the_hole_e": [-0.02, -0.2], "correction_for_the_hole's_images_already_included_eV": 0.0}}], "agreement_of_the_functionals": {"shifts_whose_sign_they_agree_on": 4, "shifts_whose_sign_they_disagree_on": 0, "their_mean_span": "0.16 eV, or 42% of the shifts' mean size"}, "clean_face's_top_atoms'_binding_energies_in_r²SCAN_eV": ["Ir bonded to 9 Ir, 0.0 Å deep: 60.34", "Ir bonded to 12 Ir, 2.2 Å deep: 60.96"], "structure": {"about": "In Å, with z along the outward normal. The atoms with lines are numbered, and the rest of the species and the slab's nearest atoms follow.", "cell_ang": [[10.844, 0.0, 0.0], [-5.422, 9.391, 0.0], [0.0, 0.0, 20.0]], "atoms": ["N1 0.00 0.00 0.00", "N2 0.00 -1.39 0.38", "Ir3 0.00 -2.15 -1.62", "Ir4 0.00 2.68 -1.58", "H 0.00 0.63 0.80", "H -0.84 -1.63 0.89", "H 0.84 -1.63 0.90", "H 0.00 2.78 0.01", "Ir 1.35 0.30 -1.57", "Ir -1.35 0.30 -1.57", "Ir 0.00 -3.63 -3.81", "Ir -1.36 -4.45 -1.66", "Ir 1.36 -4.44 -1.66", "Ir -1.36 4.98 -1.66", "Ir 1.37 4.99 -1.66", "Ir 1.35 3.40 -3.83", "Ir -1.35 3.40 -3.83", "Ir 1.35 -1.30 -3.83", "Ir -1.35 -1.29 -3.83", "Ir 2.73 2.62 -1.66", "Ir -2.73 2.62 -1.66", "Ir 2.74 -2.09 -1.66", "Ir -2.74 -2.09 -1.66", "Ir 0.00 1.06 -3.82"]}, "run_times": ["the ground state of a slab in VASP, in PBEsol and then RPBE and then r²SCAN (70 atoms): 1,561 s on 16 vCPUs (AMD EPYC).", "a core hole of a slab in VASP, in PBEsol and then RPBE and then r²SCAN, 4 runs (70 atoms): 1,620 to 2,382 s each on 16 vCPUs (AMD EPYC, Intel Xeon)."]}